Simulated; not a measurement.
{"formula": "EuOF", "space_group": "R-3m", "property": "lattice thermal conductivity", "of": {"temperature_K": 600}, "method": {"name": "the phonons' Boltzmann equation with three-phonon, four-phonon and isotope scattering but none by spins, and wave-like tunnelling between branches, on forces from r²SCAN", "program": "The DFT code, phono3py 4.13 and FourPhonon 1.3, with our own scripts for the force constants", "known_error": "In our test of r²SCAN near 300 K on 7 crystals with such strongly damped phonons, it was typically a factor of 1.4 from the measured value, and mostly too low. None of those was a metal or a magnet, or held hydrogen."}, "notes": ["The crystal is taken as perfectly ordered, and any mixing of its elements on one kind of site, as in a solid solution, would usually lower the conductivity, and greatly if their masses differ widely.", "The conductivity is a mean over directions, for the perfect lattice as it is at 0 K, whether or not that survives to this temperature.", "The force constants were fitted to the forces in 62 randomly displaced supercells, with Born charges found by perturbation theory with PBEsol+U, on the crystal as relaxed in that, with a U of 8.8 eV on Eu.", "The forces are those of the antiferromagnetic state that was calculated, at 0 K. Heat that the spins carry is left out, and so is their scattering of phonons. That scattering would lower the lattice's part, above all where the spins are disordered. In our test at 300 K, MnF₂, MnO and MnTe, and NiO and Fe₂O₃ with a U, came out at 0.7 to 1.4 times their measured conductivities, but Cr₂O₃ at 3.4 times.", "The strongest bonds set the cubic forces' share, which says little of a loosely held atom.", "The carriers' medians are weighted by the heat that each mode carries, and that of the free path needn't be the product of the other two. These medians follow whichever modes still carry the heat, so more scattering can raise them.", "Branches are counted from the lowest at each wavevector.", "The phonons' mesh has 2,025 wavevectors, and a listed mode's share of the heat is that of all its equivalent wavevectors together. The modes nearest Γ also stand for the longer waves that the mesh misses, so their shares, and those of the lowest frequencies, depend on the mesh.", "Tunnelling between branches is in the conductivity, and is left out of the shares of the heat and of the medians.", "The heat capacity and the diffusivity too are the vibrations' alone.", "Wavevectors q are in the reciprocal axes of the conventional cell.", "The remaining notes are on the crystal's structure and ground state.", "r²SCAN puts Eu's filled 4f levels too high, which narrows the gap of a compound of divalent Eu or closes it, and its volume can be 5% too small. It also binds trivalent Eu too weakly, by about 0.6 eV for each Eu atom beyond its usual error, in our test against measurement.", "Beside the open 4f shell of trivalent Ce, Eu or Yb, the gap in r²SCAN usually opens at the 4f levels, and was 4 to 8 times too narrow in our tests on five oxides.", "r²SCAN can choose the wrong magnetic order, or give one to a crystal that really has none."], "caution": "Some of these results are doubtful; see the notes after them.", "values": {"conductivity_W_per_m_K": 4.0, "conductivity_by_axis_W_per_m_K": {"a": 4.5, "b": 4.5, "c": 3.1}, "isotopically_pure_conductivity_W_per_m_K": 4.1, "conductivity_in_100_nm_grains_W_per_m_K": 3.1, "conductivity_by_axis_within_one_100_nm_grain_W_per_m_K": {"a": 3.5, "b": 3.5, "c": 2.3}, "frequency_below_which_heat_is_carried_in_100_nm_grains_cm-1": {"50%": 86, "90%": 230}, "percent_of_heat_by_the_lowest_three_branches_in_100_nm_grains": 67, "lattice_thermal_diffusivity_mm2_per_s": 1.4, "isochoric_heat_capacity_MJ_per_m3_K": 2.84, "heat_carriers": {"median_free_path_nm": 13, "median_speed_km_per_s": 2.7, "median_lifetime_ps": 4.4, "percent_of_heat_capacity_that_carries_half_the_heat": 1.2}, "frequency_below_which_heat_is_carried_cm-1": {"50%": 65, "90%": 181}, "percent_of_heat_by_frequency_cm-1": {"0 to 50": 41, "50 to 100": 26, "100 to 150": 18, "150 to 200": 6, "200 to 250": 2, "250 to 300": 3, "over 300": 4}, "percent_of_heat_by_branch": {"1": 24, "2": 27, "3": 24, "4": 7, "5": 7, "6": 2, "7 to 18": 9}, "modes_that_carry_the_most_heat": [{"branch": 3, "at": "q = (1/15, 0, 0)", "equivalent_wavevectors": 6, "frequency_cm-1": 35, "speed_km_per_s": 5.3, "lifetime_ps": 34, "percent_of_heat": 7.1}, {"branch": 1, "at": "q = (1/15, 0, 0)", "equivalent_wavevectors": 6, "frequency_cm-1": 19, "speed_km_per_s": 2.9, "lifetime_ps": 55, "percent_of_heat": 3.3}, {"branch": 2, "at": "q = (1/15, 0, 0)", "equivalent_wavevectors": 6, "frequency_cm-1": 20, "speed_km_per_s": 3.1, "lifetime_ps": 38, "percent_of_heat": 2.8}, {"branch": 3, "at": "q = (1/15, 0, 1/3)", "equivalent_wavevectors": 6, "frequency_cm-1": 48, "speed_km_per_s": 5.4, "lifetime_ps": 15, "percent_of_heat": 2.6}, {"branch": 2, "at": "q = (0, 1/15, 1/3)", "equivalent_wavevectors": 6, "frequency_cm-1": 28, "speed_km_per_s": 3.1, "lifetime_ps": 38, "percent_of_heat": 2.2}, {"branch": 3, "at": "q = (0, 1/15, 1/3)", "equivalent_wavevectors": 6, "frequency_cm-1": 45, "speed_km_per_s": 5.0, "lifetime_ps": 12, "percent_of_heat": 1.8}, {"branch": 1, "at": "q = (0, 1/15, 1/3)", "equivalent_wavevectors": 6, "frequency_cm-1": 24, "speed_km_per_s": 2.8, "lifetime_ps": 34, "percent_of_heat": 1.7}, {"branch": 3, "at": "q = (0, 0, 1/3)", "equivalent_wavevectors": 2, "frequency_cm-1": 29, "speed_km_per_s": 5.0, "lifetime_ps": 29, "percent_of_heat": 1.6}], "heat_capacity_weighted_anharmonic_linewidth_percent_of_frequency": 4.6, "cubic_forces_at_classical_thermal_displacements_percent_of_harmonic": 23, "four_phonon_percent_of_heat_carrying_phonons_scattering": 8, "tunnelling_percent_of_conductivity": 9}, "structure": {"cell": {"a": 3.892, "c": 19.261}, "sites": [["Eu", "6c", 0, 0, 0.2421], ["O", "6c", 0, 0, 0.1224], ["F", "6c", 0, 0, 0.3705]], "relaxed_in": "r²SCAN", "starting_structure": "a calculated one from the Materials Project"}, "ground_state": {"method": "r²SCAN", "program": "dft", "energy_above_hull_meV_per_atom": 0, "magnetic_order": "antiferromagnetic", "kind_of_order_is_decided_in_this_method": false}, "notes_on_the_results": {"notes": ["The conductivity would be 9% higher without four-phonon scattering, and unchanged in the relaxation-time approximation.", "Our own correction for the longest sound waves, which phono3py's mesh samples poorly, gives 11% of the conductivity.", "The grains' walls are taken to scatter every phonon. The conductivity in grains includes 0.35 W/(m K) of tunnelling, which was calculated again with the walls' scattering added to the modes' widths. The values by axis within one grain include tunnelling.", "Tunnelling isn't calculated again for the mean values without four-phonon scattering and with one isotope of each element, but is held at 0.35 W/(m K).", "By the fitted force constants, the lowest optical mode at Γ is 107 cm⁻¹, moving the atoms mostly perpendicular to c, with 96% of its kinetic energy on Eu; and the lowest mode of the waves that double the cell, at q = (0, 0, 3/2), is 60 cm⁻¹, moving the atoms mostly perpendicular to c, with 90% of its kinetic energy on Eu. A mode can be low because its atoms are heavy, so these shares needn't show which atom is held most loosely.", "At 600 K its phonons are strongly damped. Heat then also shifts their frequencies, which is left out, and can change the value by a third or more.", "A separate calculation of its harmonic spectrum, by frozen waves, found no imaginary mode at its own wavevectors.", "The remaining notes are on the crystal's structure and ground state.", "Its Eu has a moment of about 6 μB, which marks it as trivalent, or nearly so. The real trivalent ion has no moment in its ground state, since its orbital moment, which is left out here, cancels its spin. r²SCAN also puts its one empty majority-spin 4f level at or just above the Fermi level, which closes any real gap or makes it far too narrow.", "The magnetic order is undecided, since the lowest states are too close to rank with confidence.", "The gap depends on the order: in r²SCAN and on the same k-points, another state, with a net moment of 6.0 μB per formula unit, has a gap that is 0.15 eV narrower."]}, "run_times": {"this_property": ["Drawing of randomly displaced supercells: 1 s on 4 vCPUs (Intel Xeon).", "r²SCAN single point, 66 runs (spin-polarised): from 33 s (48 atoms, 32 k-points) to 2.1 min (60 atoms, 54 k-points) on 16 vCPUs, summing to 71 min.", "PBEsol+U single point, 5 runs (12 atoms, spin-polarised): from 6 s (49 k-points, light settings) to 12 s (256 k-points) on 4 vCPUs (AMD EPYC), summing to 41 s.", "PBEsol+U search for the lowest filling of the orbitals, 2 runs (12 atoms, 16 k-points, spin-polarised, light settings): 5 to 10 s each on 4 vCPUs (AMD EPYC).", "PBEsol+U relaxation (12 atoms, 64 k-points, spin-polarised, 6 steps): 15 s on 4 vCPUs (AMD EPYC).", "PBEsol+U single point with band energies (12 atoms, 256 k-points, bands at 60 k-points, spin-polarised): 11 s on 16 vCPUs (AMD EPYC).", "PBEsol+U single point with band energies (12 atoms, 256 k-points, bands at 18 k-points, spin-polarised): 14 s on 4 vCPUs (AMD EPYC).", "PBEsol+U DFPT permittivity and Born charges with their ground state (12 atoms, 98 k-points, spin-polarised): 2.0 min on 16 vCPUs (AMD EPYC).", "phono3py and FourPhonon, phonon Boltzmann transport with three-phonon scattering and randomly sampled four-phonon processes, after a fit of force constants to given forces (6 atoms, 2,025 three-phonon q-points): 2.4 min on 16 vCPUs (Intel Xeon).", "Together these used 20 vCPU-hours."]}}